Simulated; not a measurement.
{"formula": "RuC4O4", "space_group": "Ibam", "property": "Seebeck coefficient against doping and temperature", "of": {"carriers": "electrons"}, "method": {"name": "Boltzmann equation at a constant relaxation time, on HSE06's bands with spin–orbit coupling, as our own script fitted them to its levels and r²SCAN's", "program": "The DFT code and BoltzTraP2 26.3.1", "known_error": "In our only tests with gaps over 1 eV in r²SCAN, on three oxides and TiCoSb, whose gaps reach 2.2 eV, it fell short of all 14 measured coefficients, typically by a third."}, "notes": ["BoltzTraP2 interpolated the bands from 334 k-points that symmetry leaves distinct, and misses further points near the edges by about 1 meV.", "Each mass is that of one parabolic band with as many electrons and the same conductivity or Seebeck coefficient.", "The values without an axis are for grains of all orientations side by side.", "While one sign of carrier conducts, the coefficient depends on how the relaxation time changes with energy, and not on its length. The second set of values has scattering in proportion to the density of states, which in doped crystals missed measurements by more, nearly always falling short, and sometimes had the wrong sign.", "Doping only moves the Fermi level in the static crystal's bands, which is crude at 10²¹ per cm³. Phonon drag and polarons are left out, and whether the crystal can be so doped or so heated isn't calculated.", "The remaining notes are on the crystal's structure and ground state.", "The gap in r²SCAN+rVV10 is typically 20 to 30% too narrow, by our tests."], "caution": "Some of these results are doubtful; see the notes after them.", "structure": {"cell": {"a": 6.768, "b": 13.975, "c": 5.726}, "sites": [["Ru", "4c", 0, 0, 0], ["C", "8j", 0.1211, 0.1257, 0], ["C", "8j", 0.2578, 0.9403, 0], ["O", "8j", 0.0904, 0.4045, 0], ["O", "8j", 0.1923, 0.1998, 0]], "relaxed_in": "r²SCAN+rVV10", "starting_structure": "a calculated one from the Materials Project"}, "values": {"net_doping_per_cm3": [1e+18, 1e+19, 1e+20, 1e+21], "seebeck_coefficient_microvolt_per_K": {"300 K": [-702, -504, -310, -137], "600 K": [-784, -586, -388, -195], "900 K": [-821, -623, -424, -227]}, "seebeck_coefficient_with_scattering_by_density_of_states_microvolt_per_K": {"300 K": [-617, -419, -226, -76], "600 K": [-729, -531, -335, -155], "900 K": [-785, -586, -389, -198]}, "seebeck_coefficient_by_axis_microvolt_per_K": {"a": {"300 K": [-792, -595, -406, -246], "600 K": [-870, -672, -473, -270], "900 K": [-876, -677, -478, -275]}, "b": {"300 K": [-673, -475, -282, -130], "600 K": [-789, -591, -394, -209], "900 K": [-836, -638, -440, -245]}, "c": {"300 K": [-697, -499, -304, -125], "600 K": [-768, -570, -372, -176], "900 K": [-805, -606, -408, -211]}}, "conductivity_over_relaxation_time_1e18_per_ohm_m_s": {"300 K": [0.022, 0.22, 2.2, 19], "600 K": [0.016, 0.16, 1.6, 15], "900 K": [0.013, 0.13, 1.3, 12]}, "conductivity_over_relaxation_time_by_axis_1e18_per_ohm_m_s": {"a": {"300 K": [0.0044, 0.044, 0.45, 5.5], "600 K": [0.0071, 0.071, 0.72, 7.8], "900 K": [0.0079, 0.079, 0.79, 8.1]}, "b": {"300 K": [0.004, 0.04, 0.38, 2.7], "600 K": [0.0026, 0.026, 0.26, 2.3], "900 K": [0.0022, 0.022, 0.22, 2.1]}, "c": {"300 K": [0.058, 0.58, 5.7, 48], "600 K": [0.039, 0.39, 3.8, 34], "900 K": [0.028, 0.28, 2.8, 26]}}, "fermi_level_above_the_conduction_band_bottom_eV": {"300 K": [-0.14, -0.08, -0.02, 0.06], "600 K": [-0.35, -0.24, -0.12, 0.02], "900 K": [-0.58, -0.41, -0.23, -0.04]}, "conductivity_mass_in_electron_masses": {"300 K": [1.3, 1.3, 1.3, 1.5], "600 K": [1.8, 1.8, 1.8, 1.9], "900 K": [2.2, 2.2, 2.2, 2.4]}, "seebeck_mass_in_electron_masses": {"300 K": [5.0, 5.0, 5.1, 5.4], "600 K": [4.8, 4.8, 4.7, 4.6], "900 K": [4.2, 4.2, 4.2, 4.0]}, "highest_power_factor_over_relaxation_time_1e10_W_per_m_K2_s": {"300 K": 36, "600 K": 55, "900 K": 62}, "doping_at_that_power_factor_per_cm3": {"300 K": 8e+20, "600 K": 1e+21, "900 K": 1e+21}, "seebeck_coefficient_at_that_power_factor_microvolt_per_K": {"300 K": -155, "600 K": -195, "900 K": -227}, "gap_of_these_bands_eV": 3.03}, "ground_state": {"method": "r²SCAN+rVV10", "program": "dft", "energy_above_hull_meV_per_atom": 230, "magnetic_order": "none"}, "notes_on_the_results": {"notes": ["The bands are r²SCAN's, corrected by a fit to HSE06's own levels at 48 k-points. Near the edges the fit misses a point that is left out of it by about 12 meV, on average.", "The bands have a gap of 3.03 eV, against a gap of 2.45 eV in r²SCAN with spin–orbit coupling.", "Within 0.3 eV of their bottom, the conduction bands have minima at a point near k = (0, 1, 0.33) (2 valleys), at the zone-boundary point k = (0, 1, 0) (one valley, 0.07 eV higher), at Γ (one valley, 0.08 eV higher), at Γ (one valley, 0.10 eV higher) and further off at other points. Here k is in the reciprocal axes of the conventional cell. Valleys with a barrier of under 15 meV between them count as one.", "The highest power factor is sought among the dopings of 10¹⁷ to 10²¹ per cm³ that give the coefficient the carriers' own sign, and leave the Fermi level within 0.5 eV of the gap. At 600 and 900 K it is still rising at one of those limits."]}, "run_times": {"this_property": ["r²SCAN single point, 2 runs (18 atoms): 6 s (32 k-points) and 21 s (147 k-points) on 4 vCPUs.", "r²SCAN single point with band energies (18 atoms, 32 k-points, bands at 62 k-points): 7 s on 16 vCPUs (AMD EPYC).", "r²SCAN single point with band energies (18 atoms, 32 k-points, bands at 15 k-points): 20 s on 4 vCPUs (Intel Xeon).", "r²SCAN+SOC single point with band energies, 7 runs (18 atoms, 32 k-points): from 8 s (bands at 6 k-points) to 41 s (bands at 94 k-points) on 16 vCPUs (AMD EPYC), summing to 2.7 min.", "Gaussian-process model of a hybrid's correction to the bands, 4 runs: 2 to 3 s each on 4 vCPUs (Intel Xeon), summing to 9 s.", "HSE06+SOC single point with band energies, 3 runs (18 atoms, 16 k-points, light settings): from 52 s (bands at 12 k-points) to 87 s (bands at 18 k-points) on 16 vCPUs (AMD EPYC), summing to 3.7 min.", "BoltzTraP2, band interpolation and Boltzmann transport (18 atoms, 10 bands, 334 irreducible k-points): 5 s on 4 vCPUs (Intel Xeon).", "BoltzTraP2, band interpolation and search for valleys (18 atoms, 10 bands, 334 irreducible k-points): 2 s on 4 vCPUs (Intel Xeon).", "Together these used 1.8 vCPU-hours."]}}